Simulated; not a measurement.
{"formula": "K2CdBr4", "space_group": "P2_1", "property": "band gap", "method": {"name": "HSE06, without phonons or spin–orbit coupling, but for the values that name the coupling", "program": "dft"}, "notes": ["The change that spin–orbit coupling makes to the gap is from HSE06 made self-consistent with it."], "caution": "The crystal's structure or ground state is in some doubt; see the notes after the results.", "structure": {"cell": {"a": 7.555, "b": 7.569, "c": 8.744, "beta": 107.83}, "sites": [["K", "2a", 0.2184, 0, 0.0592], ["K", "2a", 0.2469, 0.9916, 0.56], ["Cd", "2a", 0.2421, 0.5283, 0.808], ["Br", "2a", 0.0225, 0.2721, 0.2624], ["Br", "2a", 0.0203, 0.2583, 0.7522], ["Br", "2a", 0.4335, 0.5769, 0.6117], ["Br", "2a", 0.4442, 0.605, 0.0991]], "relaxed_in": "r²SCAN+rVV10", "starting_structure": "a guess, made by putting other elements into another crystal's structure, and relaxing or resizing it with learned potentials"}, "values": {"band_gap_eV": 4.49, "gap_type": "direct", "valence_top_at": "Γ", "conduction_bottom_at": "Γ", "least_direct_gap_eV": 4.49, "band_gap_with_spin_orbit_eV": 4.38, "least_direct_gap_with_spin_orbit_eV": 4.38}, "ground_state": {"method": "r²SCAN+rVV10", "program": "dft", "energy_above_hull_meV_per_atom": 39, "band_gap_eV": 3.8, "magnetic_order": "none"}, "notes_on_the_results": {"notes": ["The remaining notes are on the crystal's structure and ground state.", "Learned potentials relaxed some other structures of this formula and put them higher, and DFT didn't calculate them, so one may still be lower."], "on_the_method": {"known_error": "In our tests on ten ionic halides to which it gave 4 to 6 eV, HSE06 was 1.1 to 2.6 eV narrower than the measured band gap."}}, "run_times": {"this_property": ["HSE06 single point with band energies, 2 runs (14 atoms, bands at 6 k-points): 28 s (12 k-points) and 37 s (18 k-points) on 16 vCPUs (Intel Xeon).", "r²SCAN+SOC single point with band energies (14 atoms, 18 k-points, with a search for the band edges over many further k-points): 34 s on 16 vCPUs (Intel Xeon).", "HSE06+SOC single point with band energies (14 atoms, 12 k-points, bands at 1 k-point): 99 s on 32 vCPUs (Intel Xeon).", "r²SCAN single point (14 atoms, 3×3×3 k-mesh): 25 s on 4 vCPUs (Intel Xeon).", "r²SCAN single point (14 atoms, 90 k-points): 27 s on 16 vCPUs (Intel Xeon).", "r²SCAN single point with band energies (14 atoms, 3×3×3 k-mesh, bands at 73 k-points): 30 s on 16 vCPUs (Intel Xeon).", "r²SCAN single point with band energies (14 atoms, 3×3×3 k-mesh, bands at 5 k-points): 23 s on 4 vCPUs (Intel Xeon).", "Together these used 98 vCPU-minutes."]}}